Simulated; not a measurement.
{"formula": "CaLa4Bi5", "space_group": "Immm", "property": "electric field gradients and quadrupole couplings", "method": {"name": "r²SCAN+rVV10", "program": "dft", "known_error": "In our tests on 74 crystals, 83 quadrupole couplings of various elements lay typically 10% from the measured ones, and within 25% four times in five, though small ones can be far off."}, "notes": ["Spin–orbit coupling is left out, which can move the gradients at and beside Bi. In our tests it moved some heavy elements' by next to nothing, and Bi's in Bi₂Se₃ by over half."], "caution": "Some of these results are doubtful; see the notes after them.", "values": {"sites": null}, "structure": {"cell": {"a": 4.68, "b": 6.607, "c": 23.288}, "sites": [["Ca", "2a", 0, 0, 0], ["La", "4i", 0, 0, 0.1983], ["La", "4i", 0, 0, 0.4015], ["Bi", "2d", 0.5, 0, 0.5], ["Bi", "4j", 0.5, 0, 0.0999], ["Bi", "4j", 0.5, 0, 0.3001]], "relaxed_in": "r²SCAN+rVV10", "starting_structure": "a calculated one from the Alexandria database"}, "ground_state": {"method": "r²SCAN+rVV10", "program": "dft", "energy_above_hull_meV_per_atom": 47, "magnetic_order": "none"}, "notes_on_the_results": {"notes": ["The gradients are for atoms at rest. Vzz is the tensor's principal value of largest size, in 10²¹ V/m², and η its asymmetry. C_Q is the size of eQVzz/h, for ²⁰⁹Bi, which has spin 9/2 and Q = −422 mb (arXiv:2503.19488). A site's number counts its element's sites in the structure's order. None is given as a value, since a gradient at Bi didn't settle.", "At Bi1, Vzz = +7.40 along b (towards a neighbouring Ca) and η = 0.00, so ²⁰⁹Bi has C_Q = 75.5 MHz and its highest NQR line at 12.6 MHz.", "The gradient at Bi2 didn't settle, since its Vzz of about −0.91 changes by 0.31 on a coarser mesh of k-points.", "At Bi3, Vzz = −4.55 along b (towards a neighbouring La) and η = 0.72, so ²⁰⁹Bi has C_Q = 46.4 MHz and its highest NQR line at 7.40 MHz.", "By Löwdin's projections, Bi1's p orbital along the axis of Vzz holds 1.36 electrons, and the two across it 1.28 each on average; Bi3's p orbital along the axis of Vzz holds 1.29 electrons, and the two across it 1.27 each on average. These counts move charge from anions to cations, so they compare only between sites with like neighbours, and to about 0.03 electron. In our tests an imbalance of under 0.2 electron followed the gradient poorly.", "Vzz at other sites: Ca +0.11 (with η = 0.82, so of unsure sign), La1 −0.46, La2 −0.38.", "At another element's site that isn't called unsure, a coarser mesh of k-points may change the gradient by up to a quarter, or by 0.04 × 10²¹ V/m² where it is small.", "The remaining notes are on the crystal's structure and ground state.", "Spin–orbit coupling takes the ground state's density of states at the Fermi level from 0.45 to 0.30 per eV per atom."]}, "run_times": {"this_property": ["r²SCAN+rVV10 single point with electric field gradients, 2 runs (10 atoms, 800 eV cutoff): 53 s (560 k-points) and 92 s (1,200 k-points) on 16 vCPUs (AMD EPYC).", "r²SCAN+rVV10 single point (10 atoms, 288 k-points): 22 s on 16 vCPUs (AMD EPYC).", "Together these used 45 vCPU-minutes."]}}